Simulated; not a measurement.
{"formula": "K3B6O10Br", "space_group": "R3m", "property": "relaxed structure and ground state", "method": {"name": "AM05", "program": "VASP 6.6.1", "in_general": "The crystal is relaxed with density functional theory in VASP, a plane-wave PAW code, using AM05, a GGA functional, with spin. DFT starts from a learned potential's guess (PET-MAD or PET-OMat) where that lies near the starting structure, and from the starting structure too where the guess goes far. A few collinear magnetic orders are tried wherever a moment survives, and the relaxation keeps the starting symmetry unless such an order lowers it. All this is at 0 K, for perfectly ordered crystals, without zero-point energy, spin–orbit coupling, a Hubbard U or long-range dispersion forces. VASP gives the energies, forces and stresses, and our own optimiser moves the atoms and the cell, with the stress corrected for the finite cutoff."}, "structure": {"cell": {"a": 10.144, "c": 9.013}, "sites": [["K", "9b", 0.1539, 0.8461, 0], ["B", "9b", 0.1494, 0.8506, 0.5526], ["B", "9b", 0.246, 0.754, 0.3359], ["O", "3a", 0, 0, 0.6647], ["O", "9b", 0.2209, 0.7791, 0.4897], ["O", "18c", 0.1009, 0.4332, 0.2569], ["Br", "3a", 0, 0, 0.21]], "relaxed_in": "AM05", "starting_structure": "a measured one from the Crystallography Open Database", "before_relaxation": {"space_group": "R3m", "cell": {"a": 10.125, "c": 8.869}, "sites": [["K", "9b", 0.1531, 0.8469, 0], ["B", "9b", 0.1499, 0.8501, 0.5553], ["B", "9b", 0.2463, 0.7537, 0.3378], ["O", "3a", 0, 0, 0.6652], ["O", "9b", 0.2218, 0.7782, 0.4939], ["O", "18c", 0.1006, 0.4331, 0.2584], ["Br", "3a", 0, 0, 0.2214]]}}, "values": {"volume_Å3_per_atom": 13.39, "density_g_per_cm3": 2.62, "band_gap_eV": 5.33, "least_direct_gap_eV": 5.33, "magnetic_order": "none"}, "measured": ["Measured at an unlisted temperature: a = 10.125 Å and c = 8.869 Å (Xia et al., Journal of Applied Crystallography, 2016; COD 2300613). The relaxed volume is 2.0% larger. In the measured cell, the relaxed fractional coordinates put every atom within 0.08 Å of its measured place."], "notes_on_the_results": {"notes": ["Relaxed K₃B₆O₁₀Br: space group R3m, 20 atoms in the primitive cell, 13.39 Å³ per atom, 2.62 g/cm³", "Neighbours: K has 6 O (2 at 2.80, 2 at 2.82 and 2 at 2.90 Å) and 2 Br at 3.30 and 3.34 Å. B1 has 3 O (2 at 1.37 and 1 at 1.38 Å). B2 has 4 O (1 at 1.45, 2 at 1.47 and 1 at 1.54 Å). O1 has 3 B at 1.54 Å. O2 and O3 have 2 B at 1.37 to 1.47 Å (125 to 132° apart) and 2 K at 2.80 to 2.90 Å. Br has 6 K (3 at 3.30 and 3 at 3.34 Å). The shortest K–B distance is 3.17 Å.", "Elemental O couldn't be calculated in AM05, so there is no formation energy.", "Magnetism: no moments survive from a start with parallel spins.", "Band gap (AM05): 5.33 eV, direct, at Γ."]}, "run_times": {"this_calculation": ["VASP, AM05 single point, 2 runs (20 atoms): 40 s (3×3×3 k-mesh, spin-polarised, light settings) and 55 s (100 k-points) on 32 vCPUs (AMD EPYC).", "The learned potential PET-OMat, finite-difference Hessian to precondition DFT's relaxation (20 atoms): 11 s on 4 vCPUs (AMD EPYC).", "VASP, AM05 relaxation (20 atoms, 3×3×3 k-mesh, 3 steps): 58 s on 32 vCPUs (AMD EPYC).", "VASP, AM05 single point with band energies (20 atoms, 54 k-points, bands at 42 k-points): 71 s on 32 vCPUs (AMD EPYC).", "Together these used 2.0 vCPU-hours."]}}